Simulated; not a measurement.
{"series": "desorption of a radical, as the face changes (reaction: H* → H(g); crystal: InP; cover of the other sites: none; other atom's group: nothing; at a surface In atom)", "what_changes": "the face", "about": "These values are gathered from the members' own records, and the series may have further members that aren't given here. A pair of members is compared in the methods that have both. The methods disagree on it if two put it in opposite orders, each by more than any stated margin, and it's otherwise too close to tell if one is within that margin. Signs are counted likewise. A percentage is null where the mean size is within the margin. Agreement between methods doesn't show that they're right.", "quantities": [{"quantity": "the desorption energy, in eV", "methods_and_checks": ["Plane-wave PAW DFT on slabs in the DFT code, with no zero-point terms. A learned potential proposed the structures, r²SCAN+rVV10 converged them, and any other method is a single point on those. Too few measurements were found to check this sort of step. Against the measured barrier to methyl's desorption from GaAs(001), whose face and coverage needn't be ours, r²SCAN+rVV10 was 0.37 eV too low (19% of its size). On the same structures the error was 0.26 eV (13%) in HSE06-D3(BJ), 0.36 eV (18%) in rev-vdW-DF2, 0.74 eV (38%) in RPBE. RPBE has no dispersion term, so can put a state that dispersion binds, as it does a large adsorbed molecule, far too high. The methods' agreement is therefore also counted without it."], "members": [{"member": "(001)-2×4 with mixed dimers", "note": "The program warned of one of its states in rev-vdW-DF2 and RPBE.", "r²SCAN+rVV10": 1.53, "HSE06-D3(BJ)": 1.37, "rev-vdW-DF2": 1.67, "RPBE": 1.55}, {"member": "(110)", "r²SCAN+rVV10": 1.36, "HSE06-D3(BJ)": 1.23, "rev-vdW-DF2": 1.4, "RPBE": 1.16}, {"member": "(111)A-2×2", "r²SCAN+rVV10": 1.42, "HSE06-D3(BJ)": 1.17, "rev-vdW-DF2": 1.52, "RPBE": 1.37}], "agreement": {"margin": 0.03, "all methods but RPBE": {"on_each_member's_sign": {"agree": 3, "disagree": 0}, "on_each_pair's_order": {"agree": 2, "disagree": 1}}, "all methods": {"on_each_member's_sign": {"agree": 3, "disagree": 0}, "on_each_pair's_order": {"agree": 2, "disagree": 1}}, "HSE06-D3(BJ) against r²SCAN+rVV10": {"on_each_member's_sign": {"agree": 3, "disagree": 0}, "on_each_pair's_order": {"agree": 2, "disagree": 1}, "mean_difference": -0.18, "mean_absolute_difference_as_percent_of_the_mean_size": 12.5, "mean_absolute_difference_in_changes_between_members_as_percent_of_their_mean_size": 70.6}, "rev-vdW-DF2 against r²SCAN+rVV10": {"on_each_member's_sign": {"agree": 3, "disagree": 0}, "on_each_pair's_order": {"agree": 3, "disagree": 0}, "mean_difference": 0.0933, "mean_absolute_difference_as_percent_of_the_mean_size": 6.5, "mean_absolute_difference_in_changes_between_members_as_percent_of_their_mean_size": 58.8}, "RPBE against r²SCAN+rVV10": {"on_each_member's_sign": {"agree": 3, "disagree": 0}, "on_each_pair's_order": {"agree": 3, "disagree": 0}, "mean_difference": -0.0767, "mean_absolute_difference_as_percent_of_the_mean_size": 6.3, "mean_absolute_difference_in_changes_between_members_as_percent_of_their_mean_size": 129.4}}}]}